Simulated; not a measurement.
{"formula": "La3Ni2Au2", "space_group": "C2/m", "property": "relaxed structure and formation energy", "method": {"name": "r²SCAN", "program": "our DFT code", "known_error": "On alloys and other crystals with few anions or none in our tests, it missed measured formation enthalpies by 0.05 eV per atom and volumes by 1.5% on average. Its competing phases and elements may have used any of our builds. Put on one zero, their energies agreed within 0.13 meV per atom in nine of ten, but about one magnetic run in fifty ended in another state."}, "notes": ["A learned potential took the relaxation's first steps, and DFT finished it. No distortion of lower symmetry was looked for, except any that an order of spins or orbitals brings, so the crystal may be unstable against one.", "The values with spin–orbit coupling rest on a further run, with no atom moved. All the others leave it out. In our tests on six compounds, our DFT code and VASP differed by 0.01 eV per atom on average in the coupling's effect on the formation energy.", "The hull is built from a list of measured and predicted phases of these elements, in the same method. Most of those were relaxed by a learned potential and then loosely by DFT, which in a few left the potential's cell as it was.", "In our tests the cohesive energies of 22 transition metals missed by 0.4 eV per atom on average, and a compound carries its elements' errors in proportion.", "The states at the Fermi level are averaged over about 0.1 eV.", "A label such as La1 counts that element's sites, in the structure's order.", "The formation energy is relative to double hcp La, ferromagnetic fcc Ni and fcc Au.", "Our list of phases has no other structure of this formula, so none was compared."], "structure": {"cell": {"a": 11.222, "b": 3.984, "c": 8.067, "beta": 111.62}, "sites": [["La", "2a", 0, 0, 0], ["La", "4i", 0.18, 0, 0.6658], ["Ni", "4i", 0.304, 0, 0.0658], ["Au", "4i", 0.4608, 0, 0.6705]], "relaxed_in": "r²SCAN", "before_relaxation": {"source": "a guess, made by putting other elements into another crystal's structure, and relaxing or resizing it with learned potentials", "space_group": "C2/m", "cell": {"a": 11.201, "b": 3.972, "c": 8.091, "beta": 111.04}, "sites": [["La", "2a", 0, 0, 0], ["La", "4i", 0.1797, 0, 0.6695], ["Ni", "4i", 0.3077, 0, 0.0667], ["Au", "4i", 0.4583, 0, 0.6661]]}}, "values": {"formation_energy_eV_per_atom": -0.638, "energy_above_hull_meV_per_atom": 0, "cohesive_energy_eV_per_atom": 4.63, "band_gap_eV": 0.0, "states_at_fermi_level_per_eV_per_atom": 0.68, "unenhanced_sommerfeld_coefficient_mJ_per_K2_per_mol_of_atoms": 1.61, "density_g_per_cm3": 9.19, "volume_Å3_per_atom": 23.95, "magnetic_order": "none", "formation_energy_with_spin_orbit_eV_per_atom": -0.653, "band_gap_with_spin_orbit_eV": 0.0, "states_at_fermi_level_with_spin_orbit_per_eV_per_atom": 0.7, "dimensions_of_bonding": 3, "is_polar": false, "nearest_neighbours_Å": {"Ni–Ni": 2.37, "Ni–Au": 2.71, "La–Ni": 2.9}, "neighbours": {"La1": "6 Ni (4 at 3.15 and 2 at 3.25 Å), 4 Au at 3.22 Å and 4 La (2 at 3.92 and 2 at 3.98 Å)", "La2": "3 Ni (2 at 2.90 and 1 at 3.01 Å), 5 Au (1 at 3.14, 2 at 3.18 and 2 at 3.27 Å) and 8 La at 3.92 to 4.12 Å", "Ni": "2 Ni at 2.37 Å (114° apart), 1 Au at 2.71 Å and 6 La at 2.90 to 3.25 Å", "Au": "1 Ni at 2.71 Å, 7 La at 3.14 to 3.27 Å and 1 Au at 3.18 Å"}, "lowest_mixture_of_other_formulas": [{"formula": "LaAu", "space_group": "Cmcm", "share_of_atoms": 0.508, "formation_energy_eV_per_atom": -0.9, "structure_is_from": "the Materials Project"}, {"formula": "La7Ni16", "space_group": "I-42m", "share_of_atoms": 0.365, "formation_energy_eV_per_atom": -0.278, "structure_is_from": "the Materials Project"}, {"formula": "La2NiAu", "space_group": "Pnma", "share_of_atoms": 0.127, "formation_energy_eV_per_atom": -0.585, "structure_is_by_analogy": true}], "energy_above_that_mixture_meV_per_atom": -5}, "notes_on_the_results": {"notes": ["The relaxed crystal is itself among the listed phases, one built by analogy with a form of La₃Ni₂Zn₂.", "No lower state came from starting with parallel or opposed spins."]}, "run_times": {"relaxation_and_ground_state": ["The learned potential PET-OMat, first guess at the structure, which DFT may not use (7 atoms): 9 s on 4 vCPUs (Intel Xeon).", "Our DFT code, r²SCAN single point, 7 runs (7 atoms): from 14 s (240 k-points, light settings) to 42 s (240 k-points, spin-polarised, light settings) on 4 vCPUs (AMD EPYC), summing to 2.8 min.", "Our DFT code, r²SCAN single point, 5 runs: from 10 s (7 atoms, 600 k-points) to 31 s (14 atoms, 120 k-points, spin-polarised, light settings) on 16 vCPUs (AMD EPYC), summing to 93 s.", "Our DFT code, r²SCAN relaxation (7 atoms, 240 k-points, 6 steps): 15 s on 16 vCPUs (AMD EPYC).", "Our DFT code, r²SCAN single point with band energies (7 atoms, 288 k-points, bands at 424 k-points): 15 s on 16 vCPUs (AMD EPYC).", "Our DFT code, r²SCAN single point with density of states (7 atoms, 135 k-points, 1,080-point k-mesh for the density of states): 9 s on 16 vCPUs (AMD EPYC).", "Our DFT code, r²SCAN+SOC single point with density of states (7 atoms, 135 k-points, 1,080-point k-mesh for the density of states): 31 s on 16 vCPUs (AMD EPYC).", "Together these used 55 vCPU-minutes."]}}